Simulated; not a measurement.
{"property": "segregation of a dopant, solute or vacancy to a planar fault", "host": "Zr", "host_structure": "hcp", "fault": "I2 stacking fault on (0 0 0 1)", "guest": "Hf on a site of Zr", "series": ["Guests on sites of Zr at the I2 stacking fault on (0 0 0 1) in hcp Zr"], "definition": "A segregation energy is that of the cell with the guest at a site, less that with it at the reference, 11.6 Å from the fault's middle. A negative one means that the fault binds the guest.", "method": "r²SCAN, with plane waves and PAW, in a fixed periodic cell of 120 sites, in which the faults lie 26 Å apart and the guest 11.2 Å from its images. The learned potential PET-MAD, which knows no charge, relaxed 12 starts, with the guest or its neighbours pushed off each site. r²SCAN relaxed every atom, from each ideal site, keeping each start's symmetry. The plane waves faded out smoothly about a cutoff of 330 eV, with Gaussian smearing of 0.2 eV, and energies are taken to zero width. It was relaxed on 3×3×1 k-points, and its energy is on 6×6×2. The DFT code's search for lower electronic states ran on each final structure, on the coarser mesh, and included magnetic ones. PBEsol and RPBE repeated the main sites as single points on r²SCAN's structures, at 300 and 300 eV. The structures were scaled by 0.986 for PBEsol and 1.007 for RPBE, which brings the pure host to that functional's own volume. There is no spin–orbit coupling, and no vibration or temperature. Neighbours are listed out to 3.89 Å, or to 1.22 times the nearest one's distance if that is more.", "known_errors": "No segregation energy has been checked directly. The changes that they imply in an intrinsic fault's energy missed their check against four measured alloys of Cu and Ag, with 5 to 10% of solute: all fell, as measured, but the median error was 75% (8 mJ/m²), and the three of Cu fell too far. Wider or longer cells, or denser k-meshes, moved the energies of ten substitutional solutes in nonmagnetic elemental metals by 0.005 eV (5%) on average, and at most by 0.02. Larger cells weren't tried in compounds. A search with three times the starts and no symmetry changed one of 13 cases drawn at random, none of them an interstitial, by over 0.01 eV. That was Ni in TiN, by 0.06, which can leave its site in several directions. A metal's expansion is an estimate, corrected by the finer mesh's stress and a guessed stiffness, and can differ by 0.05 Å from its relaxed structure's.", "segregation_energy_on_the_site_nearest_the_fault's_middle_eV": {"r2SCAN": 0.008, "PBEsol": 0.016, "RPBE": 0.01}, "agreement": "A method is within 0.01 of zero, so the sign is unsure. They span 0.008, or 71% of their mean size.", "lowest_site_near_the_fault": {"height_ang": -3.88, "segregation_energy_eV": {"r2SCAN": 0.002, "PBEsol": 0.004, "RPBE": 0.003}}, "sites": [{"height_ang": -1.29, "segregation_energy_eV": {"r2SCAN": 0.008, "PBEsol": 0.016, "RPBE": 0.01}, "r2SCAN": {"without_the_guest": {"stacking": "cubic", "neighbours_ang": "6 Zr at 3.195, 6 Zr at 3.245"}, "neighbours_ang": "5 Zr at 3.177, 1 Zr at 3.189, 6 Zr at 3.225", "move_off_the_site_ang": 0.01, "segregation_on_the_coarser_mesh_eV": 0.002}}, {"height_ang": -3.88, "segregation_energy_eV": {"r2SCAN": 0.002, "PBEsol": 0.004, "RPBE": 0.003}, "r2SCAN": {"without_the_guest": {"stacking": "hexagonal", "neighbours_ang": "6 Zr at 3.195, 6 Zr at 3.245"}, "neighbours_ang": "6 Zr at 3.177, 6 Zr at 3.235", "move_off_the_site_ang": 0.01, "segregation_on_the_coarser_mesh_eV": 0.0}}, {"height_ang": -9.04, "segregation_energy_eV": {"r2SCAN": 0.0}, "r2SCAN": {"without_the_guest": {"stacking": "hexagonal", "neighbours_ang": "6 Zr at 3.185, 6 Zr at 3.245"}, "neighbours_ang": "5 Zr at 3.169, 1 Zr at 3.173, 6 Zr at 3.233", "move_off_the_site_ang": 0.0, "segregation_on_the_coarser_mesh_eV": 0.0}}, {"height_ang": -11.62, "role": "the reference", "stands_at_eV": 0.0, "r2SCAN": {"without_the_guest": {"stacking": "hexagonal", "neighbours_ang": "6 Zr at 3.187, 6 Zr at 3.245"}, "neighbours_ang": "6 Zr at 3.171, 6 Zr at 3.234", "move_off_the_site_ang": 0.0}}], "change_in_the_fault's_energy_for_each_percent_of_those_sites_mJ_per_m2": {"about": "It's an estimate for dilute guests spread at random, with no segregation. One part sums the energies on the 4 atomic planes of Zr nearest the fault, and is uncertain by about 0.4, from the reference alone. The other is from the clean fault's energies in the DFT code under biaxial strains of ±2%, as each per cent changes the lattice by −0.016%, taken as alike along all axes.", "r2SCAN": 0.2, "its_parts": {"from_the_sites": 0.3, "from_the_lattice": -0.1}}, "relaxation_volume_at_the_reference_from_the_cell's_pressure_r2SCAN_ang3": -1.1, "clean_fault_r2SCAN": {"energy_mJ_per_m2": 286, "expansion_along_the_normal_ang": 0.04, "volume_for_each_site_ang3": 23.54}, "perfect_crystal_r2SCAN": {"space_group": "P6_3/mmc (194)", "unstrained_cell_to_which_the_indices_refer": {"a_ang": 3.245, "b_ang": 3.245, "c_ang": 5.155, "alpha": 90.0, "beta": 90.0, "gamma": 120.0}, "bulk_modulus_at_fixed_shape_and_sites_GPa": 95}, "structures_r2SCAN": {"about": "The atoms are those nearest the guest, in Å from it, with z along the fault's normal.", "cell_ang": [[9.734, -5.62, 0.0], [0.0, 11.24, 0.0], [-1.622, -0.937, 25.819]], "at_a_height_of_-1.29_ang": ["Hf 0.000 0.000 0.000", "Zr 1.609 -0.930 -2.577", "Zr 0.013 -1.857 2.578", "Zr -0.001 1.859 -2.577", "Zr -1.602 0.940 2.578", "Zr -1.611 -0.930 -2.577", "Zr 1.626 0.939 2.578", "Zr 1.613 2.792 -0.003", "Zr 3.225 0.001 -0.003", "Zr -1.612 -2.793 -0.002", "Zr 1.612 -2.793 -0.002", "Zr -3.225 0.001 -0.002", "Zr -1.613 2.792 -0.002", "Zr -3.236 -1.868 2.592", "Zr 3.252 1.878 -2.591", "Zr -0.001 -3.756 -2.592", "Zr -3.253 1.877 -2.592", "Zr 3.262 -1.868 2.592", "Zr 0.013 3.760 2.592", "Zr 0.003 0.002 -5.180", "Zr -1.609 -0.929 5.177", "Zr 1.636 -0.929 5.177", "Zr 0.013 1.881 5.177", "Zr -1.611 -4.675 2.584", "Zr -4.854 0.942 2.584", "Zr 1.637 -4.674 2.584", "Zr -3.230 3.755 2.584", "Zr 4.863 -0.939 -2.589", "Zr 1.618 4.681 -2.589", "Zr 3.244 -3.744 -2.589"], "at_the_reference": ["Hf 0.000 0.000 0.000", "Zr 1.613 -0.932 -2.565", "Zr -0.001 1.862 -2.565", "Zr -1.614 -0.932 -2.565", "Zr 1.611 -0.932 2.568", "Zr -0.002 1.861 2.568", "Zr -1.615 -0.932 2.568", "Zr -1.614 -2.802 0.000", "Zr -3.233 0.003 0.000", "Zr 1.619 2.799 0.000", "Zr 3.234 0.003 0.000", "Zr 1.615 -2.802 0.000", "Zr -1.619 2.799 0.000", "Zr 3.248 1.875 2.579", "Zr 3.249 1.876 -2.576", "Zr -0.001 -3.753 -2.576", "Zr -3.250 1.876 -2.576", "Zr -0.002 -3.753 2.579", "Zr -3.252 1.875 2.579", "Zr -0.003 -0.002 5.153", "Zr 0.002 0.001 -5.157", "Zr 4.863 -0.936 -2.575", "Zr 1.621 4.679 -2.575", "Zr 3.241 -3.745 -2.575", "Zr -1.622 4.679 -2.575", "Zr 3.240 -3.745 2.578", "Zr -1.624 4.678 2.578", "Zr -4.865 -0.937 2.578", "Zr -3.244 -3.745 2.578", "Zr -4.865 -2.809 0.000"]}, "run_times": ["r²SCAN relaxation of the perfect crystal, in the DFT code (2 atoms): 15 s on 8 vCPUs (AMD EPYC).", "r²SCAN relaxation of a fault, with single points of it and of the perfect crystal, in the DFT code (10 atoms): 122 s on 16 vCPUs (AMD EPYC).", "a search of a guest's sites and forms on the learned potential PET-MAD (120 atoms): 30 s on 16 vCPUs (AMD EPYC).", "r²SCAN runs of the wide cell without a guest, in the DFT code, 2 runs (120 atoms): 101 to 317 s each on 16 vCPUs (AMD EPYC, AMD EPYC 9755).", "r²SCAN relaxation and single point of a guest at one site, in the DFT code, 4 runs (120 atoms): 678 to 2,077 s each on 16 vCPUs (AMD EPYC, Intel Xeon).", "PBEsol search for the perfect crystal's volume, in the DFT code (2 atoms): 27 s on 8 vCPUs (Intel Xeon).", "PBEsol single points on r²SCAN's structures, in the DFT code, 3 runs (120 atoms): 335 to 812 s each on 16 vCPUs (AMD EPYC, AMD EPYC 9755, Intel Xeon).", "RPBE search for the perfect crystal's volume, in the DFT code (2 atoms): 25 s on 8 vCPUs (Intel Xeon).", "RPBE single points on r²SCAN's structures, in the DFT code, 3 runs (120 atoms): 552 to 781 s each on 16 vCPUs (AMD EPYC 9755, Intel Xeon)."]}